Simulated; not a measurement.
{"formula": "MoC", "space_group": "P6_3/mmc", "property": "the elastic constants, and the bulk, shear and Young's moduli", "method": {"name": "small strains, starting from the crystal as relaxed in RPBE", "program": "our DFT code", "run_in": "RPBE", "as_run": ["Our DFT code strained the relaxed crystal, in RPBE."], "in_general": "The cell is strained slightly along each independent direction, its atoms are relaxed, and the elastic constants are read from the stresses, in the ground state's own method and magnetic order. The moduli are Hill's means for a dense polycrystal at 0 K. They say how a perfect crystal gives at first, and nothing of when it yields or breaks. Our DFT code, VASP or ABINIT gives the forces and stresses, and our own scripts fit the constants to them. Outside our DFT code they also relax the atoms, and they correct VASP's stress for its cutoff."}, "notes": ["Our DFT code strained the relaxed crystal, in RPBE."], "values": {"bulk_modulus_in_GPa": 323, "shear_modulus_in_GPa": 134, "Young's_modulus_in_GPa": 353}, "structure": {"cell": {"a": 3.025, "c": 10.731}, "sites": [["Mo", "4f", "1/3", "2/3", 0.6198], ["C", "2a", 0, 0, 0], ["C", "2c", "1/3", "2/3", 0.25]], "relaxed_in": "RPBE", "starting_structure": "a calculated one from the Materials Project"}, "notes_on_the_results": {"notes": ["Elastic constants in GPa (atoms relaxed under strains of about 2%, x along a and y in the plane of a and b): C₁₁ = 498, C₁₂ = 149, C₁₃ = 295, C₃₃ = 459, C₄₄ = 154.", "A polycrystal, by Hill's mean: bulk modulus 323 GPa, shear modulus 134 GPa, Young's modulus 353 GPa, Poisson's ratio 0.32."]}, "run_times": {"this_calculation": ["Our DFT code, RPBE relaxation in a fixed cell for the elastic constants, 4 runs (8 atoms, 3,388 k-points): from 8 s (3 steps) to 73 s (6 steps) on 16 vCPUs, summing to 2.1 min."]}}